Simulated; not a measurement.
{"series": "Ru_Mo in monolayer MoS₂", "what_changes": "the biaxial strain", "about": "These values are gathered from the members' own records, and the series may have further members that aren't given here. A pair of members is compared in the methods that have both. The methods disagree on it if two put it in opposite orders, each by more than any stated margin, and it's otherwise too close to tell if one is within that margin. Signs are counted likewise. A percentage is null where the mean size is within the margin. Agreement between methods doesn't show that they're right.", "quantities": [{"quantity": "the neutral defect's formation energy, with every element from its own phase, in eV", "methods_and_checks": ["Plane-wave DFT, of single defects or pairs in free-standing monolayers, in cells of 72 to 252 sites at Γ, with no spin–orbit coupling. Each charge's lowest shape and spin was searched for, and charged cells are corrected to a lone defect. HSE06, r²SCAN+rVV10 and rev-vdW-DF2 are relaxed on their own lattices. The screened hybrid, whose exact exchange follows the sheet's screening, is a single point on HSE06's structure. X_Y is X on a site of Y, v a vacancy, ad an adatom and i an interstitial. The levels missed their lab check, by about 15% of the gap against 12 that were measured on substrates, and ordered those no better than chance. HSE06's type of doping was right in 24 of 26 cases. No formation energy was checked against a measurement."], "members": [{"member": "-2%", "note": "Its reservoir is a metal that HSE06 suits poorly.", "HSE06": 2.9, "r²SCAN+rVV10": 3.07, "rev-vdW-DF2": 2.97}, {"member": "0%", "note": "Its reservoir is a metal that HSE06 suits poorly.", "HSE06": 2.83, "r²SCAN+rVV10": 3.01, "rev-vdW-DF2": 2.93}, {"member": "+2%", "note": "Its reservoir is a metal that HSE06 suits poorly.", "HSE06": 2.71, "r²SCAN+rVV10": 2.91, "rev-vdW-DF2": 2.84}, {"member": "+4%", "note": "Its reservoir is a metal that HSE06 suits poorly.", "HSE06": 2.56, "r²SCAN+rVV10": 2.76, "rev-vdW-DF2": 2.7}], "agreement": {"margin": 0.1, "all methods": {"on_each_member's_sign": {"agree": 4, "disagree": 0}, "on_each_pair's_order": {"agree": 4, "disagree": 0, "too_close_to_tell": 2}}, "r²SCAN+rVV10 against HSE06": {"on_each_member's_sign": {"agree": 4, "disagree": 0}, "on_each_pair's_order": {"agree": 4, "disagree": 0, "too_close_to_tell": 2}, "mean_difference": 0.187, "mean_absolute_difference_as_percent_of_the_mean_size": 6.8, "mean_absolute_difference_in_changes_between_members_as_percent_of_their_mean_size": 9.6}, "rev-vdW-DF2 against HSE06": {"on_each_member's_sign": {"agree": 4, "disagree": 0}, "on_each_pair's_order": {"agree": 4, "disagree": 0, "too_close_to_tell": 2}, "mean_difference": 0.11, "mean_absolute_difference_as_percent_of_the_mean_size": 4.0, "mean_absolute_difference_in_changes_between_members_as_percent_of_their_mean_size": 21.1}}}, {"quantity": "the (+1/0) level, in eV above the middle of each method's own gap", "methods_and_checks": ["Plane-wave DFT, of single defects or pairs in free-standing monolayers, in cells of 72 to 252 sites at Γ, with no spin–orbit coupling. Each charge's lowest shape and spin was searched for, and charged cells are corrected to a lone defect. HSE06, r²SCAN+rVV10 and rev-vdW-DF2 are relaxed on their own lattices. The screened hybrid, whose exact exchange follows the sheet's screening, is a single point on HSE06's structure. X_Y is X on a site of Y, v a vacancy, ad an adatom and i an interstitial. The levels missed their lab check, by about 15% of the gap against 12 that were measured on substrates, and ordered those no better than chance. HSE06's type of doping was right in 24 of 26 cases. No formation energy was checked against a measurement."], "members": [{"member": "-2%", "note": "HSE06's gap is 2.50 eV.", "HSE06": -0.28, "screened hybrid": -0.2, "r²SCAN+rVV10": -0.2, "rev-vdW-DF2": -0.21}, {"member": "0%", "note": "HSE06's gap is 2.22 eV.", "HSE06": -0.21, "screened hybrid": -0.12, "r²SCAN+rVV10": -0.15, "rev-vdW-DF2": -0.2}, {"member": "+2%", "note": "HSE06's gap is 1.75 eV.", "HSE06": -0.22, "screened hybrid": -0.16, "r²SCAN+rVV10": -0.2, "rev-vdW-DF2": -0.24}, {"member": "+4%", "note": "HSE06's gap is 1.29 eV.", "HSE06": -0.25, "screened hybrid": -0.2, "r²SCAN+rVV10": -0.24, "rev-vdW-DF2": -0.29}], "agreement": {"margin": 0.1, "all methods": {"on_each_member's_sign": {"agree": 4, "disagree": 0}, "on_each_pair's_order": {"agree": 0, "disagree": 0, "too_close_to_tell": 6}}, "screened hybrid against HSE06": {"on_each_member's_sign": {"agree": 4, "disagree": 0}, "on_each_pair's_order": {"agree": 0, "disagree": 0, "too_close_to_tell": 6}, "mean_difference": 0.07, "mean_absolute_difference_as_percent_of_the_mean_size": 29.2, "mean_absolute_difference_in_changes_between_members_as_percent_of_their_mean_size": null}, "r²SCAN+rVV10 against HSE06": {"on_each_member's_sign": {"agree": 4, "disagree": 0}, "on_each_pair's_order": {"agree": 0, "disagree": 0, "too_close_to_tell": 6}, "mean_difference": 0.0425, "mean_absolute_difference_as_percent_of_the_mean_size": 17.7, "mean_absolute_difference_in_changes_between_members_as_percent_of_their_mean_size": null}, "rev-vdW-DF2 against HSE06": {"on_each_member's_sign": {"agree": 4, "disagree": 0}, "on_each_pair's_order": {"agree": 0, "disagree": 0, "too_close_to_tell": 6}, "mean_difference": 0.005, "mean_absolute_difference_as_percent_of_the_mean_size": 14.6, "mean_absolute_difference_in_changes_between_members_as_percent_of_their_mean_size": null}}}, {"quantity": "the (0/-1) level, in eV above the middle of each method's own gap", "methods_and_checks": ["Plane-wave DFT, of single defects or pairs in free-standing monolayers, in cells of 72 to 252 sites at Γ, with no spin–orbit coupling. Each charge's lowest shape and spin was searched for, and charged cells are corrected to a lone defect. HSE06, r²SCAN+rVV10 and rev-vdW-DF2 are relaxed on their own lattices. The screened hybrid, whose exact exchange follows the sheet's screening, is a single point on HSE06's structure. X_Y is X on a site of Y, v a vacancy, ad an adatom and i an interstitial. The levels missed their lab check, by about 15% of the gap against 12 that were measured on substrates, and ordered those no better than chance. HSE06's type of doping was right in 24 of 26 cases. No formation energy was checked against a measurement."], "members": [{"member": "-2%", "note": "HSE06's gap is 2.50 eV.", "HSE06": 0.99, "screened hybrid": 1.01, "r²SCAN+rVV10": 0.97, "rev-vdW-DF2": 0.99}, {"member": "0%", "note": "HSE06's gap is 2.22 eV.", "HSE06": 1.01, "screened hybrid": 1.03, "r²SCAN+rVV10": 0.95, "rev-vdW-DF2": 0.97}, {"member": "+2%", "note": "HSE06's gap is 1.75 eV.", "HSE06": 0.88, "screened hybrid": 0.89, "r²SCAN+rVV10": 0.79, "rev-vdW-DF2": 0.84}, {"member": "+4%", "note": "HSE06's gap is 1.29 eV.", "HSE06": 0.67, "screened hybrid": 0.71, "r²SCAN+rVV10": 0.61, "rev-vdW-DF2": 0.68}], "agreement": {"margin": 0.1, "all methods": {"on_each_member's_sign": {"agree": 4, "disagree": 0}, "on_each_pair's_order": {"agree": 5, "disagree": 0, "too_close_to_tell": 1}}, "screened hybrid against HSE06": {"on_each_member's_sign": {"agree": 4, "disagree": 0}, "on_each_pair's_order": {"agree": 5, "disagree": 0, "too_close_to_tell": 1}, "mean_difference": 0.0225, "mean_absolute_difference_as_percent_of_the_mean_size": 2.5, "mean_absolute_difference_in_changes_between_members_as_percent_of_their_mean_size": 8.0}, "r²SCAN+rVV10 against HSE06": {"on_each_member's_sign": {"agree": 4, "disagree": 0}, "on_each_pair's_order": {"agree": 5, "disagree": 0, "too_close_to_tell": 1}, "mean_difference": -0.0575, "mean_absolute_difference_as_percent_of_the_mean_size": 6.5, "mean_absolute_difference_in_changes_between_members_as_percent_of_their_mean_size": 18.6}, "rev-vdW-DF2 against HSE06": {"on_each_member's_sign": {"agree": 4, "disagree": 0}, "on_each_pair's_order": {"agree": 5, "disagree": 0, "too_close_to_tell": 1}, "mean_difference": -0.0175, "mean_absolute_difference_as_percent_of_the_mean_size": 2.5, "mean_absolute_difference_in_changes_between_members_as_percent_of_their_mean_size": 16.8}}}]}